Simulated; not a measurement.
{"formula": "Nb3Mn7FeIn", "space_group": "P3m1", "property": "orbital make-up of the electronic states", "method": {"name": "r²SCAN, with Löwdin's projections of the states", "program": "our DFT code", "known_error": "In our tests on 61 crystals, our DFT code and VASP agreed within 0.05 eV on a centre and 1 point on a share nine times in ten, but another choice of orbitals often changes a share by 10 to 60% of itself, and typically moves a centre by 0.1 eV, or by 0.3 for an early metal's d and 0.7 for a metal's p."}, "notes": ["Our DFT code projects the states on free atoms' orbitals, made orthogonal by Löwdin's method, and our own script averages over energy, so counts and shares are approximate.", "A shell's centre is the mean energy of the middle 80% of its filled states, over all its element's atoms, and its marks are the means around their 10% and 90% points. Its count includes its share of the bonds, so a formally empty shell has one too.", "Energies are from the Fermi level, and states are counted down to −12 eV, or −17 for Nb 4d, In 5s and In 5p. A shell may have gaps between its marks, so its centre is a mean and needn't be a level. Weight in a distant band can pull a mark far out, and the centre too.", "Densities of states are of both spins, and are converged to about 5%, except beside narrow peaks and in dips. Those at the Fermi level are averaged over about 0.1 eV, so beside a steep edge they take in its tail.", "The rest of the states lies in shells that aren't named, such as most elements' outer s, or in no orbital, as between the atoms. Most metals' empty p shells aren't projected on, so their neighbours' counts and shares take in part of that weight.", "These states are calculated without spin–orbit coupling, which would split In 5p.", "The remaining notes are on the crystal's structure and ground state.", "r²SCAN puts the magnetic metals Cr, Fe and Co too low in energy beside many of their compounds, so one that has been made can seem unstable, most of all where that element is among its competing phases.", "A non-collinear magnetic order, of which none was calculated, may be lower.", "r²SCAN can give a metal moments that are too large, or that the real one lacks, and can choose the wrong order.", "r²SCAN's large moments on Mn made several metals' volumes over 5% too large in our tests."], "caution": "The crystal's structure or ground state is in some doubt; see the notes after the results.", "values": {"filled_shells": {"Nb 4d": {"electrons_per_atom": 4.4, "centre_eV": -2.2, "lower_mark_eV": -4.4, "upper_mark_eV": -0.5}, "Mn 3d": {"electrons_per_atom": 5.7, "centre_eV": -2.53, "lower_mark_eV": -4.2, "upper_mark_eV": -0.8}, "Fe 3d": {"electrons_per_atom": 6.8, "centre_eV": -2.11, "lower_mark_eV": -4.0, "upper_mark_eV": -0.8}, "In 5s": {"electrons_per_atom": 1.2, "centre_eV": -6.73, "lower_mark_eV": -8.3, "upper_mark_eV": -2.5}, "In 5p": {"electrons_per_atom": 2.7, "centre_eV": -3.32, "lower_mark_eV": -5.7, "upper_mark_eV": -0.9}}, "states_at_the_fermi_level_per_eV_per_atom": 0.79, "mean_states_per_eV_per_atom_in_ranges_from_the_fermi_level": {"−1.5 to 0 eV": 1.02, "−0.3 to 0 eV": 0.74, "0 to 0.3 eV": 0.79, "0 to 1.5 eV": 0.95}, "shares_at_the_fermi_level_percent": {"Mn 3d": 49, "Nb 4d": 30, "Fe 3d": 7, "In 5p": 3, "the rest": 10}, "states_at_the_fermi_level_per_eV_per_atom_of_its_element": {"Nb 4d": 0.96, "Mn 3d": 0.67, "Fe 3d": 0.7, "In 5s": 0.028, "In 5p": 0.25}}, "structure": {"cell": {"a": 4.98, "c": 8.062}, "sites": [["Nb", "1a", 0, 0, 0], ["Nb", "1a", 0, 0, 0.3539], ["Nb", "1b", "1/3", "2/3", 0.4915], ["Mn", "1c", "2/3", "1/3", 0.9179], ["Mn", "3d", 0.4981, 0.5019, 0.1831], ["Mn", "3d", 0.8373, 0.1627, 0.6629], ["Fe", "1c", "2/3", "1/3", 0.4233], ["In", "1b", "1/3", "2/3", 0.8651]], "relaxed_in": "r²SCAN", "starting_structure": "a calculated one, made by putting other elements into a structure from the Materials Project or the Crystallography Open Database and relaxing it with the learned potential PET-OMat"}, "ground_state": {"method": "r²SCAN", "program": "our DFT code", "energy_above_hull_meV_per_atom": 51, "magnetic_order": "antiferromagnetic"}, "notes_on_the_results": {"notes": ["Within 1.5 eV of the Fermi level the density of states, per eV and atom and averaged over about 0.1 eV, is highest (1.59) at the lower end of that range. Within 1.5 eV of the Fermi level it is lowest (0.66) at −0.30 eV.", "The remaining notes are on the crystal's structure and ground state.", "In its magnetic order, a distortion strains the crystal by up to 0.9% and shifts atoms by up to 0.04 Å, which is averaged out in the structure that is given."]}, "run_times": {"this_property": ["Our DFT code, r²SCAN single point with density of states (24 atoms, 320 k-points, 1,764-point k-mesh for the density of states, spin-polarised): 11 min on 16 vCPUs (AMD EPYC)."]}}